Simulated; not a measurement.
{"formula": "TlAuCl2F2", "space_group": "C2/c", "property": "orbital make-up of the electronic states", "method": {"name": "r²SCAN+rVV10, with Löwdin's projections of the states", "program": "our DFT code", "known_error": "In our tests on 61 crystals, our DFT code and VASP agreed within 0.05 eV on a centre and 1 point on a share nine times in ten, but another choice of orbitals often changes a share by 10 to 60% of itself, and typically moves a centre by 0.1 eV, or by 0.3 for an early metal's d and 0.7 for a metal's p."}, "notes": ["Our DFT code projects the states on free atoms' orbitals, made orthogonal by Löwdin's method, and our own script averages over energy, so counts and shares are approximate.", "A shell's centre is the mean energy of the middle 80% of its filled states, over all its element's atoms, and its marks are the means around their 10% and 90% points. Its count includes its share of the bonds, so a formally empty shell has one too.", "What a shell has below the lowest energy that is counted, as in the 2s bands of N, O and F, is left out, so its count can be short.", "Energies are from the valence-band top, and states are counted down to −12 eV, or −17 for Tl 6s. A shell may have gaps between its marks, so its centre is a mean and needn't be a level. Weight in a distant band can pull a mark far out, and the centre too.", "The shares of the highest filled and the lowest empty state are means over any states that are degenerate with them. Those within 0.3 eV can differ, since a flatter band nearby can outweigh that state.", "The rest of the states lies in shells that aren't named, such as most elements' outer s, or in no orbital, as between the atoms. Most metals' empty p shells aren't projected on, so their neighbours' counts and shares take in part of that weight.", "These states are calculated without spin–orbit coupling, which would split Au 5d and Tl 6p.", "The remaining notes are on the crystal's structure and ground state.", "In our tests on compounds of Rh, Ir, Pd, Pt or Au with oxygen or a halogen, the gap in r²SCAN+rVV10 was typically 30 to 50% narrower than HSE06's, which may itself be too wide."], "caution": "The crystal's structure or ground state is in some doubt; see the notes after the results.", "values": {"filled_shells": {"Tl 6s": {"electrons_per_atom": 2.0, "centre_eV": -2.3, "lower_mark_eV": -5.0, "upper_mark_eV": -0.3}, "Tl 6p": {"electrons_per_atom": 0.4, "centre_eV": -2.71, "lower_mark_eV": -5.5, "upper_mark_eV": -0.9}, "Au 5d": {"electrons_per_atom": 8.8, "centre_eV": -3.87, "lower_mark_eV": -6.2, "upper_mark_eV": -1.3}, "Cl 3p": {"electrons_per_atom": 5.3, "centre_eV": -2.03, "lower_mark_eV": -5.0, "upper_mark_eV": -0.6}, "F 2p": {"electrons_per_atom": 5.5, "centre_eV": -3.69, "lower_mark_eV": -6.3, "upper_mark_eV": -1.6}}, "shares_within_0.3_eV_of_the_valence_band_top_percent": {"Cl 3p": 48, "Tl 6s": 30, "F 2p": 11, "Au 5d": 9, "Tl 6p": 1, "the rest": 1}, "shares_within_0.3_eV_of_the_conduction_band_bottom_percent": {"Au 5d": 39, "Cl 3p": 31, "F 2p": 22, "Tl 6p": 2, "Tl 6s": 1, "the rest": 4}, "shares_of_the_highest_filled_state_percent": {"Cl 3p": 41, "Tl 6s": 32, "F 2p": 15, "Au 5d": 11, "Tl 6p": 1, "the rest": 1}, "shares_of_the_lowest_empty_state_percent": {"Au 5d": 40, "Cl 3p": 27, "F 2p": 21, "Tl 6p": 5, "the rest": 5}}, "structure": {"cell": {"a": 11.908, "b": 4.825, "c": 9.818, "beta": 107.47}, "sites": [["Tl", "4e", 0, 0.2058, 0.25], ["Au", "4c", 0.25, 0.25, 0], ["Cl", "8f", 0.1842, 0.0962, 0.6165], ["F", "8f", 0.0888, 0.3104, 0.8833]], "relaxed_in": "r²SCAN+rVV10", "starting_structure": "a calculated one, made by putting other elements into a structure from the Materials Project or the Crystallography Open Database and relaxing it with the learned potential PET-OMat"}, "ground_state": {"method": "r²SCAN+rVV10", "program": "our DFT code", "energy_above_hull_meV_per_atom": 92, "magnetic_order": "none"}, "notes_on_the_results": {"notes": ["The remaining notes are on the crystal's structure and ground state.", "The crystal's relaxation moved far from the starting structure."]}, "run_times": {"this_property": ["Our DFT code, r²SCAN+rVV10 single point with density of states (12 atoms, 108 k-points, 1,014-point k-mesh for the density of states): 47 s on 16 vCPUs (Intel Xeon)."]}}